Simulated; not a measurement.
{"formula": "CsNa2LaCl6", "space_group": "R3", "property": "Bader charges", "method": {"name": "r²SCAN+rVV10, with Bader's analysis of the density", "program": "our DFT code", "known_error": "In our tests on over 100 crystals, our DFT code's and VASP's mean charges of an element differed by 0.01 e in the median, and by about 0.3 e at most, in perchlorates, where our DFT code's match a calculation with all the electrons."}, "notes": ["A Bader charge is not an oxidation state: in a salt it's usually smaller, and in an alloy it also counts how the atoms share the space.", "Our own script averages the atoms' charges, and gives any maximum of the density on a bond between two like atoms of a non-metal or metalloid to those atoms.", "The remaining notes are on the crystal's structure and ground state.", "The gap of a halide in r²SCAN+rVV10 is typically 25 to 35% too narrow, by our tests."], "values": {"mean_charges_e": {"Cs": 0.88, "Na": 0.88, "La": 2.12, "Cl": -0.79}, "mean_basin_volumes_Å3": {"Cs": 38.8, "Na": 9.1, "La": 21.8, "Cl": 35.9}}, "structure": {"cell": {"a": 7.27, "c": 19.415}, "sites": [["Cs", "3a", 0, 0, 0], ["Na", "3a", 0, 0, 0.2224], ["Na", "3a", 0, 0, 0.7378], ["La", "3a", 0, 0, 0.5387], ["Cl", "9b", 0.0167, 0.3343, 0.8101], ["Cl", "9b", 0.1281, 0.7814, 0.3043]], "relaxed_in": "r²SCAN+rVV10", "starting_structure": "a calculated one from the Alexandria database"}, "ground_state": {"method": "r²SCAN+rVV10", "program": "our DFT code", "energy_above_hull_meV_per_atom": 61, "magnetic_order": "none"}, "run_times": {"this_property": ["Our DFT code, r²SCAN+rVV10 single point with Bader charges (10 atoms, 5×5×5 k-mesh): 31 s on 4 vCPUs (Intel Xeon)."]}}